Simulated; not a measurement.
{"formula": "CrHfN2", "space_group": "R-3m", "property": "band gap", "method": {"name": "HSE06, without phonons or spin–orbit coupling", "program": "dft", "known_error": "In our tests HSE06 left no gap in two magnets that are measured to have one of about 1 eV or more."}, "notes": ["The calculation keeps the crystal's symmetry, so it could miss a gap that needs orbitals or charges to order, or atoms to pair.", "The remaining notes are on the crystal's structure and ground state.", "r²SCAN can give a metal moments that are too large, or that the real one lacks, and can choose the wrong order.", "r²SCAN puts the magnetic metals Cr, Fe and Co too low in energy beside many of their compounds, so this crystal's energy above the hull may be too high."], "values": {"band_gap_eV": 0.0}, "structure": {"cell": {"a": 3.131, "c": 14.413}, "sites": [["Cr", "3a", 0, 0, 0], ["Hf", "3b", 0, 0, 0.5], ["N", "6c", 0, 0, 0.2551]], "relaxed_in": "r²SCAN", "starting_structure": "a calculated one from the Alexandria database"}, "ground_state": {"method": "r²SCAN", "program": "dft", "energy_above_hull_meV_per_atom": 65, "band_gap_eV": 0.0, "band_gap_with_spin_orbit_eV": 0.0, "magnetic_order": "ferromagnetic"}, "notes_on_the_results": {"notes": ["It isn't counted as a half-metal in HSE06: the majority spin has a gap of 2.43 eV, but the Fermi level lies at or beyond its upper edge."]}, "run_times": {"this_property": ["HSE06 single point with band energies, 2 runs (4 atoms, 432 k-points, bands at 9 k-points, spin-polarised): 19 to 22 s each on 16 vCPUs (AMD EPYC).", "PBEsol+U single point, 6 runs (4 atoms, 64 k-points, spin-polarised): 4 to 5 s each on 4 vCPUs (AMD EPYC), summing to 28 s.", "PBEsol+U search for the lowest filling of the orbitals (4 atoms, 64 k-points, spin-polarised, light settings): 16 s on 4 vCPUs (Intel Xeon).", "Together these used 14 vCPU-minutes."]}}